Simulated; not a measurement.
{"formula": "BaAg8As4", "space_group": "I4/m", "property": "optical response and colour of a metal", "method": {"name": "r²SCAN", "program": "dft", "known_error": "In our tests on 21 metals, its reflectance near 633 nm missed the measured one by 4 percentage points in the median, but by 19 to 28 in copper, TiN and AuAl₂, and in an earlier test by 38 in VN."}, "notes": ["The spectrum is that of independent particles, without local fields or spin–orbit coupling. The free electrons' damping isn't calculated, but taken as 0.1 eV. The transitions between bands are smeared by 0.1 eV, and their lifetimes, which would smooth peaks and dips, are left out.", "A reflectance is a flat surface's at normal incidence, and the colour is that of its mirror reflection in daylight. They and ε are means over polarisations. The film is free-standing and has that mean ε, and the sunlight is AM1.5G. The sphere is far smaller than the wavelength, and a value for a range is a mean over photon energy.", "r²SCAN puts the filled d bands of Ag too high, so any transitions from them begin too low, in a true metal by some tenths of an eV.", "The lowest plasmon is taken as the first energy at which ε₁ rises through zero with an ε₂ under 2, or under 5 if that zero is sharp. The strongest peak of energy loss can lie far higher. Over 8 eV ε₁ often grazes zero, so the plasmon can be many eV wide, and another zero could have counted. Its energy hasn't been tested against measurement."], "values": {"unscreened_plasma_energy_of_free_electrons_eV": 2.63, "least_unscreened_plasma_energy_over_polarisations_eV": 1.68, "polarisation_of_plasmon_and_onset": "along c", "lowest_plasmon_eV": 10.8, "interband_onset_eV": null, "reflectance_percent": {"450 nm": 43, "550 nm": 43, "633 nm": 40, "650 nm": 40}, "permittivity_at_633_nm": {"ε1": 7.7, "ε2": 13}, "interband_ε2": {"0.5 eV": 35, "0.75 eV": 14, "1 eV": 13, "1.25 eV": 8.2, "1.5 eV": 15, "2 eV": 14, "3 eV": 13, "5 eV": 7.9}, "colour_CIELAB": {"L*": 71, "a*": -1, "b*": -1, "C*": 2}, "sunlight_absorbed_by_an_opaque_piece_percent": 56, "daylight_through_a_10_nm_film_percent": 32, "width_of_hyperbolic_range_eV": 0.0, "absorption_of_a_small_sphere_in_water_um2_per_um3": {"400 to 700 nm": 14, "700 to 1350 nm": 7.5}, "mean_interband_ε2_from_800_to_2500_nm": 15}, "structure": {"cell": {"a": 11.248, "c": 4.367}, "sites": [["Ba", "2a", 0, 0, 0], ["Ag", "8h", 0.0317, 0.3675, 0], ["Ag", "8h", 0.2079, 0.6836, 0], ["As", "8h", 0.2568, 0.438, 0]], "relaxed_in": "r²SCAN", "starting_structure": "a guess, made by putting other elements into another crystal's structure, and relaxing or resizing it with learned potentials"}, "ground_state": {"method": "r²SCAN", "program": "dft", "energy_above_hull_meV_per_atom": 91, "magnetic_order": "none"}, "notes_on_the_results": {"notes": ["The free electrons' plasma energy is 2.63 eV (1.7 across c and 3.9 along c). The plasmon is given for light polarised along c, where the crystal conducts best. That polarisation's ε₁ first rises through zero at 1.15 eV, but with an ε₂ of 5.0 that is too damped to count as a plasmon. The lowest zero that is sharp, or has little loss, is the plasmon at 10.80 eV.", "Up to 8 eV, the mean ε₂ of the transitions between bands has a local peak of 15 at 1.6 eV. For light polarised along c, the ε₂ of the transitions between bands is already over 1 at 0.3 eV, the lowest energy that is looked at, so no onset is given. A clear window, in which it stays under 1 just above the plasmon, is looked for only where the plasmon lies under 5 eV.", "At 633 nm, by axis, ε is 8.3 + 17i across c and 6.7 + 5.6i along c. Depending on the polarisation, it reflects 46% across c and 27% along c, a contrast of 19 points.", "Between 0.5 and 5 eV, a small sphere of it in water absorbs with its most prominent peak at 1.04 eV, where its cross-section for each volume is 10 μm² per μm³ and ε is −2.8 + 5.1i for the polarisation that absorbs most. By 5 eV that cross-section has risen further, to 63. The sphere's plasmon needs ε₁ near −3.5 and a small ε₂.", "From 0.77 eV to 1.14 eV, ε₁ is negative for one polarisation and positive for another, and that is the widest of several such stretches. But to count as hyperbolic it has to be larger in size than ε₂ in both, and no such range is 0.05 eV wide. Within that stretch it comes nearest at 0.92 eV, where ε is 9.5 + 17i across c and −8.1 + 5.6i along c."]}, "run_times": {"this_property": ["r²SCAN single point with independent-particle optics (13 atoms, 320 k-points, 80-point k-mesh for the optics, 196 bands, k·p interpolation between the k-points): 52 s on 16 vCPUs (Intel Xeon)."]}}